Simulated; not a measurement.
{"formula": "Pt2Si", "space_group": "I4/mmm", "property": "dilute substitutional solute", "of": {"solute": "Au"}, "method": {"name": "r²SCAN supercell, relaxed in a fixed cell and corrected for its strain", "program": "our DFT code", "known_error": "In pure non-magnetic metals, plain r²SCAN missed 22 measured heats of solution by 0.13 eV on average and up to 0.5, 32 changes of volume by 0.6 Å³ and up to 3.8, with transition metals' the worst, and 18 bindings with a vacancy by 0.07 eV and up to 0.2, and all three heats at saturation were 0.3 to 0.7 eV too high; no compound was checked."}, "notes": ["One atom of Au took the place of one of Pt or Si in a supercell of 48 atoms that repeats every 9.9 Å, and the atoms were relaxed in the fixed cell. Each of two unlike sites was calculated.", "No site between the atoms was calculated. Each relaxation kept its starting symmetry, so a lower form with less would have been missed. Zero-point motion and the entropy of vibrations are left out.", "The values leave out spin–orbit coupling."], "structure": {"cell": {"a": 3.945, "c": 5.952}, "sites": [["Pt", "4d", 0, 0.5, 0.25], ["Si", "2a", 0, 0, 0]], "relaxed_in": "r²SCAN", "starting_structure": "a measured one from the Crystallography Open Database"}, "values": {"replaces": "Pt", "heat_of_solution_from_its_element_eV": 0.6, "chemical_potential_of_the_replaced_atom_for_that_heat_from_its_element_eV": -0.92, "heat_of_solution_at_saturation_eV": 0.6, "change_of_volume_Å3_per_solute_atom": 3.0}, "ground_state": {"method": "r²SCAN", "program": "our DFT code", "energy_above_hull_meV_per_atom": 0, "magnetic_order": "none"}, "repeats": [{"of": "a solute", "report": ["Au as a solute, by VASP in r²SCAN, with the atoms where our DFT code left them, and our DFT code's values in brackets: its heat of solution is 0.60 eV (0.60), its heat at saturation is 0.60 eV (0.60) and it changes the volume by 2.9 Å³ (3.0).", "Only the sites that gave those values were repeated. The repeat keeps the first calculation's atoms and supercell, so it doesn't show whether a lower form was missed, or test the supercell's size. It takes the first calculation's corrections for finer k-points and for the cell's swelling, its bulk modulus, and its chemical potentials as counted from the elements."], "run_times": {"this_calculation": ["Our DFT code, r²SCAN single point (3 atoms, 432 k-points): 3 s on 4 vCPUs (Intel Xeon 6975P-C)."]}}], "notes_on_the_results": {"notes": ["Its heat of solution on Pt is 0.60 eV, counted from fcc Au (space group Fm-3m). That is for the growth of the host that favours the solute most, with a chemical potential, counted from the element at 0 K, of −0.92 eV for Pt, in equilibrium with solid Pt₆Si₅ from the Materials Project. It would be 1.29 eV on Si, in the growth that favours each. So those differences aren't site preferences. In a growth in which the host is poorest in Pt, the Au prefers the site of Pt to that of Si by 2.12 eV. In a growth in which the host is poorest in Si, the Au prefers the site of Si to that of Pt by 0.01 eV. None of the compounds of Au that were calculated would form first in that growth, so the heat at saturation is the same. The higher that is, the less dissolves.", "Relaxing moves the nearest atoms: 4 Si by 0.08 Å outwards on average; 4 Pt by 0.01 Å inwards on average. By the cell's stress and the host's bulk modulus, each atom of Au would swell the crystal by 3.0 Å³, or 19% of a mean atom's volume. No moment was put on the solute."]}, "run_times": {"this_property": ["Our DFT code, r²SCAN single point, 7 runs: from 9 s (3 atoms, 3,072 k-points) to 97 s (48 atoms, 192 k-points) on 16 vCPUs (AMD EPYC), summing to 4.2 min.", "Our DFT code, r²SCAN relaxation in a fixed cell, 4 runs (48 atoms, 3×3×3 k-mesh): from 18 s to 35 s (both of those: 4 steps) on 16 vCPUs (AMD EPYC), summing to 1.7 min.", "Its runs, timed or not, include those on the perfect crystal, but not any shared ones behind its elements' energies and its competing phases."]}}